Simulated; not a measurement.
{"formula": "C18H20CuN2O10S2", "space_group": "P-1", "property": "relaxed structure and formation energy", "method": {"name": "r²SCAN+rVV10", "program": "dft", "known_error": "On molecular and organic crystals with hydrogen in our tests, none with a Hubbard U, it put 14 formation energies 0.1 eV per atom below their measured enthalpies, and made volumes 5% too small, on average. Its competing phases and elements may have used any of our builds. Put on one zero, their energies agreed within 0.13 meV per atom in nine of ten, but about one magnetic run in fifty ended in another state."}, "notes": ["The hull is built from a list of measured and predicted phases of these elements, in the same method. Most of those were relaxed by a learned potential and then loosely by DFT, which in a few left the potential's cell as it was.", "In our tests the cohesive energies of 22 transition metals missed by 0.4 eV per atom on average, and a compound carries its elements' errors in proportion.", "The formation energy leaves out zero-point energy, which matters with so much hydrogen.", "The cohesive energy is relative to free atoms, and not to free molecules.", "An organic compound can lie far above the hull and still keep, since its bonds change only over high barriers.", "The groups are judged by their atoms' distances, and leave out bonds to metals.", "A label such as H1 counts that element's sites, in the structure's order.", "The formation energy is relative to N₂ molecules, H₂ molecules, fcc Cu, graphite, O₂ molecules and orthorhombic S₈.", "Our list of phases has no other structure of this formula, so none was compared.", "r²SCAN binds monovalent Cu in oxides too weakly against divalent Cu and the metal, by about 0.1 eV for each Cu atom in our test against measurement. So it makes Cu₂O unstable against CuO and Cu, though the real one is stable.", "Without a U, the gap in r²SCAN+rVV10 of a compound with moments on an open d shell can be several times too narrow.", "r²SCAN+rVV10 can choose the wrong magnetic order, or give one to a crystal that really has none."], "caution": "Some of these results are doubtful; see the notes after them.", "structure": {"cell": {"a": 6.712, "b": 7.114, "c": 11.715, "alpha": 104.28, "beta": 90.98, "gamma": 110.03}, "sites": [["N", "2i", 0.2641, 0.1545, 0.9462], ["H", "2i", 0.0286, 0.2128, 0.4201], ["H", "2i", 0.0813, 0.6588, 0.8087], ["H", "2i", 0.1315, 0.7742, 0.4601], ["H", "2i", 0.2276, 0.9862, 0.5926], ["H", "2i", 0.2041, 0.6265, 0.0098], ["H", "2i", 0.3538, 0.3506, 0.7119], ["H", "2i", 0.3943, 0.2991, 0.3785], ["H", "2i", 0.4209, 0.0571, 0.376], ["H", "2i", 0.4827, 0.1753, 0.0793], ["H", "2i", 0.4949, 0.2656, 0.5121], ["Cu", "1a", 0, 0, 0], ["C", "2i", 0.0052, 0.8741, 0.2012], ["C", "2i", 0.1335, 0.8218, 0.5561], ["C", "2i", 0.2269, 0.2018, 0.8459], ["C", "2i", 0.2211, 0.5053, 0.2144], ["C", "2i", 0.3641, 0.6743, 0.0526], ["C", "2i", 0.3905, 0.3123, 0.7917], ["C", "2i", 0.4006, 0.625, 0.1569], ["C", "2i", 0.4634, 0.2149, 0.9971], ["C", "2i", 0.4871, 0.2246, 0.4156], ["O", "2i", 0.0572, 0.8314, 0.2897], ["O", "2i", 0.0414, 0.4087, 0.1437], ["O", "2i", 0.1344, 0.9816, 0.1412], ["O", "2i", 0.2648, 0.7623, 0.7543], ["O", "2i", 0.2449, 0.499, 0.3167], ["S", "2i", 0.2467, 0.6728, 0.6198]], "relaxed_in": "r²SCAN+rVV10", "before_relaxation": {"source": "a measured one from the Crystallography Open Database", "space_group": "P-1", "cell": {"a": 6.883, "b": 7.522, "c": 11.719, "alpha": 102.95, "beta": 91.86, "gamma": 111.12}, "sites": [["N", "2i", 0.2628, 0.1553, 0.9486], ["H", "2i", 0.0118, 0.2153, 0.4256], ["H", "2i", 0.038, 0.645, 0.82], ["H", "2i", 0.1323, 0.7782, 0.474], ["H", "2i", 0.2104, 0.9522, 0.5883], ["H", "2i", 0.2352, 0.6353, 0.0147], ["H", "2i", 0.3551, 0.3418, 0.7249], ["H", "2i", 0.4121, 0.272, 0.3668], ["H", "2i", 0.4423, 0.0754, 0.3677], ["H", "2i", 0.4857, 0.1825, 0.0678], ["H", "2i", 0.4889, 0.2403, 0.4853], ["Cu", "1a", 0, 0, 0], ["C", "2i", 0.0053, 0.8716, 0.1989], ["C", "2i", 0.1304, 0.8138, 0.5578], ["C", "2i", 0.225, 0.2025, 0.8478], ["C", "2i", 0.2346, 0.5108, 0.2133], ["C", "2i", 0.3717, 0.6758, 0.0509], ["C", "2i", 0.3846, 0.3107, 0.7942], ["C", "2i", 0.409, 0.6273, 0.1546], ["C", "2i", 0.4603, 0.2151, 0.9983], ["C", "2i", 0.4954, 0.215, 0.4018], ["O", "2i", 0.056, 0.8332, 0.2886], ["O", "2i", 0.057, 0.4159, 0.1431], ["O", "2i", 0.1311, 0.9721, 0.1377], ["O", "2i", 0.2477, 0.7579, 0.7572], ["O", "2i", 0.2605, 0.5064, 0.3152], ["S", "2i", 0.2409, 0.6791, 0.6248]]}}, "values": {"formation_energy_eV_per_atom": -0.415, "energy_above_hull_meV_per_atom": 219, "cohesive_energy_eV_per_atom": 4.83, "band_gap_eV": 1.86, "gap_is_direct": false, "least_direct_gap_eV": 2.01, "density_g_per_cm3": 1.81, "volume_Å3_per_atom": 9.55, "magnetic_order": "ferromagnetic", "kind_of_order_is_decided_in_this_method": false, "net_moment_μB_per_formula_unit": 1.0, "covalent_groups_of_non_metals_per_formula_unit": {"C7H4NO4": 2, "C2H6OS": 2}, "dimensions_of_bonding": 0, "is_polar": false, "nearest_neighbours_Å": {"H–O": 1.05, "H–C": 1.08, "C–O": 1.22, "N–C": 1.33, "C–C": 1.38, "O–S": 1.53, "Cu–O": 1.92}, "neighbours": {"N": "2 C at 1.33 and 1.34 Å (120° apart) and 1 Cu at 1.95 Å", "H1, H3, H4, H5, H6, H7, H8, H9 and H10": "1 C at 1.08 to 1.09 Å", "H2": "1 O at 1.05 Å, facing 1 O at 1.45 Å (O–H···O 174°)", "Cu": "2 O at 1.92 Å and 2 N at 1.95 Å [CuO₂N₂ square, angles 85 to 95°]", "C1 and C4": "2 O at 1.22 to 1.32 Å (125 to 126° apart) and 1 C at 1.50 to 1.51 Å", "C2 and C9": "3 H at 1.09 Å and 1 S at 1.78 Å", "C3": "1 N at 1.34 Å and 2 C at 1.38 and 1.51 Å", "C5 and C6": "1 H at 1.08 Å and 2 C at 1.38 to 1.39 Å (C–C–C 119°)", "C7": "3 C (2 at 1.39 and 1 at 1.50 Å)", "C8": "1 H at 1.09 Å, 1 N at 1.33 Å and 1 C at 1.39 Å (N–C–C 121°)", "O1 and O5": "1 C at 1.22 to 1.23 Å", "O2": "1 H at 1.05 Å and 1 C at 1.32 Å", "O3": "1 C at 1.29 Å and 1 Cu at 1.92 Å (C–O–Cu 114°)", "O4": "1 H at 1.45 Å (bonded to another atom) and 1 S at 1.53 Å", "S": "1 O at 1.53 Å and 2 C at 1.78 Å"}, "lowest_mixture_of_other_formulas": [{"formula": "(NH4)4(CO3)(HCO3)2·H2O", "space_group": "Fmm2", "share_of_atoms": 0.349, "formation_energy_eV_per_atom": -0.915, "structure_is_from": "the Materials Project"}, {"formula": "C", "share_of_atoms": 0.311}, {"formula": "H2O", "space_group": "R-3", "share_of_atoms": 0.283, "formation_energy_eV_per_atom": -1.067, "structure_is_from": "the Materials Project"}, {"formula": "CuS2", "space_group": "Pnnm", "share_of_atoms": 0.057, "formation_energy_eV_per_atom": -0.214, "structure_is_from": "the Materials Project"}], "energy_above_that_mixture_meV_per_atom": 219}, "measured": ["Measured at 298 K: a = 6.883 Å, b = 7.522 Å, c = 11.719 Å, α = 102.95°, β = 91.86° and γ = 111.12° (Aghabozorg et al., Acta Crystallographica E, 2011; COD 2228982). The relaxed volume is 7.5% smaller. In the measured cell, the relaxed fractional coordinates put every atom but H within 0.19 Å of its measured place, and every H within 0.33 Å. A measured place of H is often rough, above all where it was found with X-rays, which hardly see H and put it too near the atom that it is bonded to."], "notes_on_the_results": {"notes": ["DFT reaches this structure both by itself and after a learned potential has taken the relaxation's first steps. No distortion of lower symmetry was looked for, except any that an order of spins or orbitals brings, so the crystal may be unstable against one.", "The lowest orders that were compared lie within 1 meV per magnetic atom of each other, so in this method the crystal would order only below about 10 K, if at all, unless other pairs of spins couple more strongly.", "Its volume ends 8% smaller than in the measured structure from which it began. The calculation leaves out thermal and zero-point expansion.", "The strongest bonds, judged by their lengths, form separate CuC₁₄O₈N₂H₈ and C₂H₆OS groups, and the shortest contact between those is H–O at 1.45 Å. Between atoms other than H it is O–O at 2.49 Å.", "The magnetic order is undecided, since the lowest states are too close to rank with confidence.", "The band gap runs from the top of the valence bands at the zone-boundary point k = (0.5, −0.5, 0.5) in the majority spin to the bottom of the conduction bands at the zone-boundary point k = (0.5, 0, 0) in the other. The least direct gap within one spin lies at a point near k = (0.59, −0.36, 0.25). Here k is in the reciprocal axes of the conventional cell."]}, "run_times": {"relaxation_and_ground_state": ["The learned potential PET-MAD, first guess at the structure, which DFT may not use (53 atoms): 35 s on 4 vCPUs (AMD EPYC).", "r²SCAN+rVV10 single point, 17 runs: from 7 s (53 atoms, 18 k-points, light settings) to 14 s (106 atoms, 9 k-points, spin-polarised, light settings) on 16 vCPUs, summing to 2.9 min.", "r²SCAN+rVV10 relaxation, 6 runs (spin-polarised): from 20 s (53 atoms, 24 k-points, 2 steps) to 99 s (106 atoms, 54 k-points, 2 steps) on 16 vCPUs (AMD EPYC), summing to 4.8 min.", "r²SCAN+rVV10 single point with band energies, 3 runs (53 atoms, 108 k-points, spin-polarised): from 41 s (bands at 15 k-points) to 82 s (bands at 92 k-points) on 16 vCPUs (AMD EPYC), summing to 3.2 min.", "Together these used 2.9 vCPU-hours."]}}